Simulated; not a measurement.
{"formula": "La3Gd5O12", "space_group": "I2_12_12_1", "property": "surface energy and band edges", "of": {"face": "(0 1 1)", "terminations": ["GdO, with O at 0.10 Å beneath it as cut", "O, with GdO2 at 0.14 Å and 2 La at 0.30 Å beneath it as cut"]}, "method": {"name": "r²SCAN on a slab, with HSE06 for the band edges that are marked so", "program": "dft", "known_error": "Magnets with a gap are untested, and on ten faces of other crystals ionisation energies were on average 0.8 eV too low in r²SCAN and 0.4 eV off in HSE06, and up to 1.7 and 1.1 too low."}, "notes": ["The slab was started in the crystal's magnetic order, and no other was tried at the face.", "The band edges are the crystal's own, and leave out the face's states in the gap, which either side may hold.", "The moments are sizes, for each element's outermost atoms, however deep those lie. Each is within a sphere whose radius is about 0.4 of its atom's shortest bond, so a change in that bond at the face changes the value by that alone.", "The cut breaks 9.3 Gd–O (2.27 to 2.46 Å) and 4.7 La–O (2.41 to 2.45 Å) bonds per nm², for the two new faces together.", "The slab's two sides differ, so its energy and stress are their means, and any pair of numbers is in the order of the terminations.", "The slab's atoms weren't shaken in DFT, so any distortion that orders the orbitals at the face may have been missed. In our tests with a U on six faces whose ions have a choice of orbitals, shaking lowered two surface energies, by 12 and 23%.", "The slab is bare and stoichiometric. A learned potential (PET-OMat, with Tb for Gd) chose its cut and starting positions, from which r²SCAN relaxed it, with its middle held. A reconstruction may have been missed.", "The remaining notes are on the crystal's structure and ground state.", "The gap in r²SCAN is typically 20 to 30% too narrow, by our tests.", "r²SCAN can choose the wrong magnetic order, or give one to a crystal that really has none."], "caution": "Some of these results are doubtful; see the notes after them.", "structure": {"cell": {"a": 11.013, "b": 11.004, "c": 11.021}, "sites": [["La", "4a", 0.0259, 0, 0.25], ["La", "8d", 0.2456, 0.248, 0.747], ["Gd", "4a", 0.5291, 0, 0.25], ["Gd", "4b", 0.25, 0.0315, 0], ["Gd", "4b", 0.25, 0.5278, 0], ["Gd", "4c", 0, 0.25, 0.4737], ["Gd", "4c", 0, 0.25, 0.9696], ["O", "8d", 0.1031, 0.355, 0.6204], ["O", "8d", 0.1104, 0.1524, 0.1169], ["O", "8d", 0.1187, 0.1044, 0.8536], ["O", "8d", 0.1246, 0.3897, 0.3583], ["O", "8d", 0.1464, 0.1199, 0.3989], ["O", "8d", 0.1462, 0.3803, 0.8935]], "relaxed_in": "r²SCAN", "starting_structure": "a guess, made by putting other elements into another crystal's structure, and relaxing or resizing it with learned potentials", "slab": {"atoms": 120, "thickness_A": 23.4, "surface_cell": {"a": 9.54, "b": 9.54, "gamma": 109.5}}}, "values": {"mean_surface_energy_J_per_m2": 1.07, "ionisation_energy_eV": [4.73, 4.53], "electron_affinity_eV": [0.7, 0.5], "ionisation_energy_hse06_eV": [5.43, 5.23], "electron_affinity_hse06_eV": [0.28, 0.08], "filled_surface_states_above_valence_top_eV": 0.21, "empty_surface_states_below_conduction_bottom_eV": 0.59, "mean_tensile_surface_stress_averaged_over_directions_N_per_m": 0.3, "outer_atoms_move_out_from_slab_middle_A": [{"O": -0.12, "Gd": -0.2}, {"O": -0.14}], "moment_within_spheres_of_topmost_atoms_μB": [{"Gd": 6.76}, {"Gd": 6.76}], "their_moment_within_spheres_in_the_crystal_μB": [{"Gd": 6.85}, {"Gd": 6.85}]}, "ground_state": {"method": "r²SCAN", "program": "dft", "energy_above_hull_meV_per_atom": 14, "magnetic_order": "ferrimagnetic", "kind_of_order_is_decided_in_this_method": false}, "notes_on_the_results": {"notes": ["The lowest of the face's empty states lies only 1.09 eV under the lower of the two vacuum levels. If it's on that side, it may reach well outside the face.", "Another cut of this face gives 1.08 J/m², as the mean of its two sides.", "The remaining notes are on the crystal's structure and ground state.", "The magnetic order is undecided, since the lowest states are too close to rank with confidence.", "The gap depends on the order: in r²SCAN and on the same k-points, another state, with opposed spins and no net moment, has a gap that is 0.05 eV wider."]}, "run_times": {"this_property": ["The learned potential PET-OMat, first guess at the structure, which DFT may not use (40 atoms): 11 s on 4 vCPUs (AMD EPYC).", "The learned potential PET-OMat, screening and relaxations of candidate slabs, 4 runs: from 1.7 min (at most 96 atoms, 1 face) to 8.5 min (at most 200 atoms, 7 faces) on 16 vCPUs (AMD EPYC), summing to 16 min.", "r²SCAN single point, 22 runs (spin-polarised): from 32 s (40 atoms, 32 k-points) to 13 min (240 atoms, 4 k-points, cell with vacuum) on 16 vCPUs (AMD EPYC), summing to 88 min.", "r²SCAN single point (240 atoms, 4 k-points, spin-polarised, cell with vacuum): 16 min on 32 vCPUs (Intel Xeon).", "r²SCAN relaxation in a fixed cell, 2 runs (4 k-points, spin-polarised, cell with vacuum): 6.3 min (160 atoms, 5 steps) and 19 min (240 atoms, 8 steps) on 32 vCPUs.", "r²SCAN relaxation in a fixed cell, 8 runs (4 k-points, spin-polarised, cell with vacuum): from 1.8 min (80 atoms, 5 steps) to 5.2 min (120 atoms, 6 steps) on 16 vCPUs (AMD EPYC), summing to 26 min.", "r²SCAN single point with band energies (240 atoms, 4 k-points, bands at 14 k-points, spin-polarised, cell with vacuum): 19 min on 32 vCPUs (AMD EPYC).", "r²SCAN single point with band energies (40 atoms, 2×2×2 k-mesh, bands at 1 k-point, spin-polarised): 48 s on 4 vCPUs (AMD EPYC).", "r²SCAN single point with band energies, 5 runs (spin-polarised): from 25 s (40 atoms, 16 k-points, bands at 1 k-point) to 11 min (120 atoms, 9 k-points, bands at 14 k-points, cell with vacuum) on 16 vCPUs (AMD EPYC), summing to 44 min.", "HSE06 single point with band energies (40 atoms, 2×2×2 k-mesh, bands at 2 k-points, spin-polarised): 61 s on 32 vCPUs (AMD EPYC).", "HSE06 single point, 5 runs (spin-polarised, cell with vacuum): from 6.6 min (80 atoms, 4 k-points) to 8.2 min (160 atoms, 1 k-point) on 16 vCPUs (AMD EPYC), summing to 38 min.", "Together these used 89 vCPU-hours.", "These runs were for 5 cuts of its faces together."]}}